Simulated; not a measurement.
{"formula": "Rh3Zn2Ga", "space_group": "P4/mmm", "property": "Bader charges", "method": {"name": "r²SCAN, with Bader's analysis of the density", "program": "our DFT code", "known_error": "In our tests on over 100 crystals, our DFT code's and VASP's mean charges of an element differed by 0.01 e in the median, and by about 0.3 e at most, in perchlorates, where our DFT code's match a calculation with all the electrons."}, "notes": ["Sites are numbered by element in the order of the structure's list, and are given only where an element's atoms differ by 0.05 e or more.", "A Bader charge is not an oxidation state: in a salt it's usually smaller, and in an alloy it also counts how the atoms share the space.", "Our own script averages the atoms' charges, and gives any maximum of the density on a bond between two like atoms of a non-metal or metalloid to those atoms.", "Electrons between the atoms, as in an electride, count as an atom's unless the density has a maximum there."], "structure": {"cell": {"a": 2.988, "c": 8.964}, "sites": [["Rh", "1a", 0, 0, 0], ["Rh", "2g", 0, 0, 0.3369], ["Zn", "2h", 0.5, 0.5, 0.1639], ["Ga", "1d", 0.5, 0.5, 0.5]], "relaxed_in": "r²SCAN", "starting_structure": "a calculated one from the Alexandria database"}, "values": {"mean_charges_e": {"Rh": -0.54, "Zn": 0.47, "Ga": 0.69}, "charges_of_unlike_sites_e": {"Rh1": -0.5, "Rh2": -0.57}, "mean_basin_volumes_Å3": {"Rh": 16.2, "Zn": 10.5, "Ga": 10.5}}, "ground_state": {"method": "r²SCAN", "program": "our DFT code", "energy_above_hull_meV_per_atom": 12, "magnetic_order": "none"}, "notes_on_the_results": {"notes": ["The remaining notes are on the crystal's structure and ground state.", "The crystal lies 12 meV per atom above another structure of this formula, one built by analogy with a form of Sc₂Rh₃Ga, in space group P-3m1."]}, "run_times": {"this_property": ["Our DFT code, r²SCAN single point with Bader charges (6 atoms, 1,152 k-points): 15 s on 4 vCPUs (AMD EPYC)."]}}